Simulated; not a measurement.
{"formula": "V5TcSi2", "space_group": "P-4m2", "property": "electric field gradients and quadrupole couplings", "method": {"name": "r²SCAN", "program": "dft", "known_error": "In our tests on 74 crystals, 83 quadrupole couplings of various elements lay typically 10% from the measured ones, and within 25% four times in five, though small ones can be far off."}, "notes": ["The gradients are for atoms at rest. Vzz is the tensor's principal value of largest size. A coupling is the size of eQVzz/h, for the isotope's tabulated quadrupole moment Q (Stone, IAEA, INDC(NDS)-0833, 2021). A site's number counts its element's sites in the structure's order."], "caution": "Some of these results are doubtful; see the notes after them.", "structure": {"cell": {"a": 4.661, "c": 4.715}, "sites": [["V", "1a", 0, 0, 0], ["V", "4k", 0.2515, 0.5, 0.2508], ["Tc", "1d", 0, 0, 0.5], ["Si", "2g", 0, 0.5, 0.7578]], "relaxed_in": "r²SCAN", "starting_structure": "a guess, made by putting other elements into another crystal's structure, and relaxing or resizing it with learned potentials"}, "values": {"sites": {"V1": {"Vzz_1e21_V_per_m2": 1.07, "asymmetry": 0.0, "Vzz_axis": "along c (towards a neighbouring Tc)", "isotope": "51V", "quadrupole_coupling_size_MHz": 1.35, "highest_NQR_line_MHz": 0.289}, "V2": {"Vzz_1e21_V_per_m2": 2.86, "asymmetry": 0.05, "Vzz_axis": "at 15° to its shortest bond (to V)", "isotope": "51V", "quadrupole_coupling_size_MHz": 3.6, "highest_NQR_line_MHz": 0.771}, "Tc": {"Vzz_1e21_V_per_m2": 11.6, "asymmetry": 0.0, "isotope": "99Tc", "quadrupole_coupling_size_MHz": 36.2, "highest_NQR_line_MHz": 6.04}, "Si": {"Vzz_1e21_V_per_m2": -0.52, "asymmetry": 0.35}}}, "ground_state": {"method": "r²SCAN", "program": "dft", "energy_above_hull_meV_per_atom": 0, "magnetic_order": "none"}, "notes_on_the_results": {"notes": ["By Löwdin's projections, V1's d orbitals hold 4.04 electrons, and dxy + dx²−y² − (dxz + dyz)/2 − dz² is +0.16, with z along the axis of Vzz; V2's d orbitals hold 4.06 electrons, and dxy + dx²−y² − (dxz + dyz)/2 − dz² is −0.06, with z along the axis of Vzz. These counts move charge from anions to cations, so they compare only between sites with like neighbours, and to about 0.03 electron. A positive imbalance makes Vzz more positive, but uneven p orbitals, which aren't counted, often outweigh it.", "At Tc and Si, a coarser mesh of k-points may change the gradient by up to a quarter, or by 0.04 × 10²¹ V/m² where it is small."]}, "run_times": {"this_property": ["r²SCAN single point with electric field gradients (8 atoms, 3,920 k-points): 32 s on 16 vCPUs (Intel Xeon).", "r²SCAN single point with electric field gradients (8 atoms, 1,764 k-points): 64 s on 4 vCPUs (Intel Xeon).", "r²SCAN single point (8 atoms, 864 k-points): 44 s on 4 vCPUs (Intel Xeon).", "Together these used 16 vCPU-minutes."]}}